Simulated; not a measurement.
{"conductor": "Ag (fcc)", "boundary": "Σ51 (117)[1-10] symmetric tilt boundary", "disorientation_deg": 22.8, "series": ["The resistance of grain boundaries in Ag (fcc): symmetric tilt about [1-10]", "The resistance of the Σ51 (117)[1-10] symmetric tilt boundary in cubic conductors"], "method": "Landauer transmission at zero bias between two semi-infinite perfect crystals, from plane-wave PAW DFT in our DFT code, in r²SCAN, PBEsol and LAK (the meta-GGA of Lebeda, Aschebrock and Kümmel), all on one structure. The junction's potential comes from a slab of 93 atoms, with about 15 Å or more of each crystal, k-points that span 38 Å or more, a Gaussian smearing of 0.1 eV and no search for lower electronic states. Each crystal's potential comes from a bulk run of its own. The plane waves fade out smoothly around 420 eV in r²SCAN, 330 eV in PBEsol and 570 eV in LAK. The conductance per area, G, is averaged over the electrons' energies at 300 K, with the atoms at rest, and is summed over 1,952 inequivalent k-points in r²SCAN, which the program refined. With G₁ and G₂ the perfect crystals' ballistic conductances, the specific resistance is 1/G − (1/G₁ + 1/G₂)/2, a formula that takes the arriving electrons' directions to be randomised. 1 fΩ m² is 10⁻¹⁵ Ω m². In r²SCAN, PBEsol and LAK we left out the program's second self-consistent run, at 300 K and on refined k-points.", "structure_found_by": "The clean boundary is flat, ordered and at 0 K. 2,450 trials on interatomic potentials, ranked by the learned potential PET-MAD, proposed its forms. r²SCAN relaxed the best in a periodic bicrystal, whose boundaries are about 12 Å apart, and this is the lowest that ended soundly, or the simplest that ties with it. It was then set between two perfect crystals at r²SCAN's lattice, which were held at the offset of that bicrystal's grains, and r²SCAN relaxed the 24 Å between them again, in a slab with about 7 Å or more of each.", "tests": "On 15 ordered grain boundaries in 11 conductors, 25 Å of each crystal in the slab changed the resistance by at most 0.5%. Relaxing a region about 10 Å thicker around each of those boundaries changed its resistance by at most 2%. As a second code, SIESTA with TBtrans repeated 200 of our smaller ordered boundaries in PBEsol, on the same structures and by the same formula. Of those, 95 had a guest, and 183 were drawn at random. It gave no result on 2 more. Our DFT code's whole resistance differed from SIESTA's by a median 1.3%, and by at most 20%.", "lab_check": "This method missed its lab check. As a share of what measured polycrystals show for each boundary crossed, which is itself uncertain by up to twofold, the median resistance of clean coincidence boundaries was about 90% in Al, 20% in Cu and 20% in Ni. Against less certain measurements it was about 50% in Au and 80% in Mo. Aluminium's coherent twin resisted 9 times as much as in its one measurement, in each of two programs. Earlier studies by this method missed too, as real boundaries in bulk metals resisted more than the calculated ones.", "results": {"r²SCAN": {"specific_resistance_fOhm_m2": 0.117, "conductance_per_fOhm_m2": 0.7861, "perfect_crystal's_ballistic_conductance_per_fOhm_m2": 0.866, "percent_of_channels_reflected": 9.19, "program's_estimate_of_the_k_sum's_error_in_the_conductance_percent": 0.1}, "PBEsol": {"specific_resistance_fOhm_m2": 0.124, "conductance_per_fOhm_m2": 0.779, "perfect_crystal's_ballistic_conductance_per_fOhm_m2": 0.863, "percent_of_channels_reflected": 9.69, "program's_estimate_of_the_k_sum's_error_in_the_conductance_percent": 0.1}, "LAK": {"specific_resistance_fOhm_m2": 0.11, "conductance_per_fOhm_m2": 0.7894, "perfect_crystal's_ballistic_conductance_per_fOhm_m2": 0.865, "percent_of_channels_reflected": 8.69, "program's_estimate_of_the_k_sum's_error_in_the_conductance_percent": 0.1}}, "range_across_methods_as_percent_of_their_mean": 12.2, "resistivity_that_one_such_boundary_across_a_line_every_10_nm_would_add_uOhm_cm": {"r²SCAN": 1.17, "PBEsol": 1.24, "LAK": 1.1}, "copper_calculated_likewise": {"boundary": "Σ51 (117)[1-10] symmetric tilt boundary", "specific_resistance_fOhm_m2": {"r²SCAN": 0.123, "PBEsol": 0.124, "LAK": 0.127}, "this_boundary's_over_that": {"r²SCAN": 0.95, "PBEsol": 1.0, "LAK": 0.87}}, "the_boundary": {"about": "In r²SCAN, for the clean boundary in the periodic bicrystal. A bond joins atoms within 3.5 Å. An atom is disturbed if its neighbours lie, as a root mean square, over a tenth of the shortest bond from their places in either grain.", "lattice_constants_A": [4.105, 4.105, 4.105], "energy_J_m2": 0.443, "excess_volume_A3_per_A2": 0.3, "repeat's_area_A2": 30.1, "the_boundary's_plane_is": "no mirror or glide plane", "disturbed_atoms_per_nm2": 43.2, "net_bonds_missing_per_nm2": 6.6, "shortest_distances_A": {"bicrystal": {"Ag–Ag": 2.73}, "bulk": {"Ag–Ag": 2.9}}}, "its_electrons": {"method": "r²SCAN", "percent_reflected_at_0.15_eV_below_the_Fermi_level_at_it_and_0.15_eV_above": [8.2, 9.2, 10], "least_and_most_Bader_charge_e": {"between_the_crystals": {"Ag": [-0.02, 0.03]}, "in_the_lower_crystal": {"Ag": 0.0}}}, "structure": {"repeat_in_the_plane_A": [[2.9027, 0.0, 0.0], [1.4514, 10.3647, 0.0]], "lower_crystal": {"fills_the_heights_below_A": 0.485, "vectors_A": [[-2.9027, 0.0, 0.0], [1.4514, -10.3647, 0.0], [0.0, 2.8452, 0.5748]], "atoms_A": [["Ag", 3.628, 9.522, 5.946]]}, "atoms_between_A": [["Ag", 0.726, 4.646, 0.773], ["Ag", 3.628, 7.491, 1.352], ["Ag", 3.628, 10.331, 1.918], ["Ag", 2.177, 2.815, 2.494], ["Ag", 2.177, 5.666, 3.074], ["Ag", 2.177, 8.505, 3.66], ["Ag", 0.726, 0.98, 4.213], ["Ag", 0.726, 3.833, 4.786], ["Ag", 3.628, 6.674, 5.386], ["Ag", 3.628, 9.528, 5.961], ["Ag", 2.177, 2.005, 6.497], ["Ag", 2.177, 4.829, 7.091], ["Ag", 2.177, 7.702, 7.673], ["Ag", 0.726, 0.231, 8.257], ["Ag", 0.726, 2.948, 8.811], ["Ag", 3.628, 5.84, 9.362], ["Ag", 3.628, 8.847, 9.901], ["Ag", 2.177, 3.917, 11.007], ["Ag", 0.726, 1.063, 11.156], ["Ag", 2.177, 6.955, 11.557], ["Ag", 3.628, 9.173, 12.613], ["Ag", 0.726, 5.149, 13.182], ["Ag", 2.177, 2.545, 13.386], ["Ag", 0.726, 0.294, 14.407], ["Ag", 2.177, 7.475, 14.581], ["Ag", 2.177, 4.648, 15.516], ["Ag", 2.177, 1.914, 16.173], ["Ag", 3.628, 9.323, 16.485], ["Ag", 3.628, 6.563, 17.072], ["Ag", 0.726, 3.724, 17.825], ["Ag", 0.726, 0.789, 18.344], ["Ag", 2.177, 8.357, 18.836], ["Ag", 2.177, 5.559, 19.45], ["Ag", 2.177, 2.653, 20.056], ["Ag", 3.628, 10.167, 20.625], ["Ag", 3.628, 7.356, 21.177], ["Ag", 0.726, 4.505, 21.748], ["Ag", 0.726, 1.65, 22.343], ["Ag", 2.177, 9.17, 22.924], ["Ag", 2.177, 6.327, 23.481], ["Ag", 2.177, 3.487, 24.058]], "upper_crystal": {"fills_the_heights_above_A": 24.351, "vectors_A": [[2.9027, 0.0, 0.0], [-1.4514, 10.3647, 0.0], [0.0, -2.8452, 0.5748]], "atoms_A": [["Ag", 0.726, 0.843, 18.315]]}}, "run_times": ["r²SCAN relaxation between two leads, in our DFT code (65 atoms): 19 s on one H100.", "r²SCAN transmission in our DFT code (93 atoms): 145 s on one H100.", "PBEsol transmission in our DFT code (93 atoms): 3,794 s on 32 vCPUs (Intel Xeon).", "LAK transmission in our DFT code (93 atoms): 2,735 s on 32 vCPUs (Intel Xeon)."]}